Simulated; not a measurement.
{"formula": "PdCrPaO6", "space_group": "P-31c", "property": "magnetic ground state among collinear orders", "method": {"name": "r²SCAN", "program": "dft", "known_error": "On insulators without a U in our tests, it told rightly whether a magnet has a net moment or is an antiferromagnet in 124 of 135, missed measured ordered moments by 0.4 μB on average, and gave an order to 9 of 22 that really have none. Its competing phases and elements may have used any of our builds. Put on one zero, their energies agreed within 0.13 meV per atom in nine of ten, but about one magnetic run in fifty ended in another state."}, "notes": ["The moments are spins alone, and a site's is that within a sphere whose radius is about 0.4 of its atom's shortest bond.", "The values with spin–orbit coupling rest on a further run, with no atom moved and the spins started along c. All the others leave it out.", "Few compounds of Pa have been made, so a missing competing phase is likelier than usual."], "caution": "Some of these results are doubtful; see the notes after them.", "structure": {"cell": {"a": 5.234, "c": 8.774}, "sites": [["Pd", "2c", "1/3", "2/3", 0.25], ["Cr", "2b", 0, 0, 0], ["Pa", "2d", "2/3", "1/3", 0.25], ["O", "12i", 0.0196, 0.3313, 0.1217]], "relaxed_in": "r²SCAN", "starting_structure": "a calculated one from the Alexandria database"}, "values": {"magnetic_order": "antiferromagnetic", "kind_of_order_is_decided_in_this_method": true, "net_moment_μB_per_formula_unit": 0.0, "site_moments_μB": {"Pd": [0.03, -0.03], "Cr": [2.3, -2.3]}, "with_spin_orbit": {"sizes_of_spin_moments_μB": {"Cr": 2.3}}, "without_it_on_the_same_k_points": {"sizes_of_spin_moments_μB": {"Cr": 2.3}}, "list_of_orders": [{"order": "the ground state's order (spins opposed in none of the Cr–Cr pairs at 4.39 Å and 2/3 at 5.24 Å)", "energy_meV_per_magnetic_atom": -13.6}, {"order": "spins opposed in half of the Cr–Cr pairs at 4.39 Å and 2/3 at 5.24 Å", "energy_meV_per_magnetic_atom": -13.4}, {"order": "spins opposed in all of the Cr–Cr pairs at 4.39 Å and none at 5.24 Å", "energy_meV_per_magnetic_atom": -10.7}, {"order": "spins opposed in half of the Cr–Cr pairs at 4.39 Å and none at 5.24 Å", "energy_meV_per_magnetic_atom": -5.4}, {"order": "parallel spins", "energy_meV_per_magnetic_atom": 0}]}, "ground_state": {"method": "r²SCAN", "program": "dft", "energy_above_hull_meV_per_atom": 189}, "notes_on_the_results": {"notes": ["By their coarse meshes of k-points, the list's energies can be several meV off.", "Spins are parallel out to 4.39 Å, and opposed in 2/3 of the Cr–Cr pairs at 5.23 Å and in 2/3 at 6.83 Å. The spins form alternating (100) layers, 4.5 Å apart.", "This is the lowest state found from eight collinear starts. The list's distances and energies, per Cr, are from rougher runs with fewer k-points, on the structure relaxed from parallel spins. With the two compared states relaxed and with the full k-points, this state lies 14.3 meV per Cr below parallel spins. The list leaves out further states, from −7.5 up.", "By our own fit to the orders' energies, the couplings compete. So a non-collinear order, which this search leaves out, is likely to be lower.", "Without a U, the gap in r²SCAN of a compound with moments on an open d shell can be several times too narrow."]}}